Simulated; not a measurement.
{"formula": "FePO4", "space_group": "P2_1/c", "property": "magnetic ordering temperature, exchange couplings and magnons", "method": {"name": "r²SCAN+U (U = 2.5 eV on Fe) fit to collinear orders' energies, with a classical Monte Carlo", "program": "The DFT code and UppASD 6.0.2", "known_error": "On oxides and fluorides with a U it was mostly too low, and came within a quarter of the measured ordering temperature for 7 of 9 in our first test but only 1 of 11 in a second, where it gave 0.1 to 2 times the measured one, and it was far too high for a ferromagnetic iodide."}, "notes": ["These values belong to the calculated collinear order, which may well not be the real one, and another order would have others.", "The couplings are from the energies of collinear orders, with the relaxed crystal held. 20 runs were made, in cells of up to 48 atoms. The k-meshes have 16 to 36 points.", "The model leaves out anisotropy, which can hold a collinear order against a small gain.", "The Curie–Weiss temperature is much rougher than an ordering temperature, and can have the wrong sign where couplings compete.", "A coupling's neighbours are the number of such pairs that an atom of its first site has, on average.", "With the same couplings, quantum spins S would have mean-field and Curie–Weiss temperatures (S + 1)/S times as large as these classical ones.", "With a U the couplings and magnons may still be too strong. Classical spins order too low, which can hide that in the temperature.", "The remaining notes are on the crystal's structure and ground state.", "A real form can lie above another if it is made at high pressure or temperature. DFT can also misrank two forms, as r²SCAN puts rutile above anatase, and hcp Co above bcc.", "In our tests on oxides, the gap in r²SCAN with a U missed measured ones by 0.5 eV on average, and was about as often too wide as too narrow.", "r²SCAN+U can choose the wrong magnetic order, or give one to a crystal that really has none."], "caution": "Some of these results are doubtful; see the notes after them.", "values": {"neel_temperature_K": 52, "mean_field_temperature_K": 97, "curie_weiss_temperature_K": -133, "model_keeps_the_order": false, "magnon_bandwidth_meV": null, "mean_spins_with_what_they_induce_μB": {"Fe": 5.0}, "chief_couplings": [{"pair": "Fe–Fe", "distance_Å": 3.31, "neighbours": 1, "spins": "opposed", "J_meV": -8.9}, {"pair": "Fe–Fe", "distance_Å": 4.72, "neighbours": 2, "spins": "parallel", "J_meV": -0.04}, {"pair": "Fe–Fe", "distance_Å": 4.89, "neighbours": 1, "spins": "opposed", "J_meV": -5.8}, {"pair": "Fe–Fe", "distance_Å": 5.18, "neighbours": 3, "spins": "parallel", "J_meV": -1.6}, {"pair": "Fe–Fe", "distance_Å": 5.22, "neighbours": 2, "spins": "opposed", "J_meV": -1.6}, {"pair": "Fe–Fe", "distance_Å": 5.55, "neighbours": 2, "spins": "opposed", "J_meV": -0.9}, {"pair": "Fe–Fe", "distance_Å": 6.06, "neighbours": 2, "spins": "opposed", "J_meV": -3.2}, {"pair": "Fe–Fe", "distance_Å": 6.3, "neighbours": 2, "spins": "opposed", "J_meV": -1.7}]}, "measured": ["Measured on FePO4 (trigonal, P3121): Curie-Weiss temperature -60 K.", "Measured on FePO4 (α, trigonal, P3121): Néel temperature 24.2 K.", "Measured on FePO4 (phase not stated): Néel temperature 25 K (bulk crystalline).", "Measured on FePO4 (trigonal, P3121): Néel temperature 25 K."], "structure": {"cell": {"a": 5.546, "b": 7.476, "c": 9.274, "beta": 120.07}, "sites": [["Fe", "4e", 0.1715, 0.1919, 0.0603], ["P", "4e", 0.1852, 0.5435, 0.2715], ["O", "4e", 0.0138, 0.1395, 0.3891], ["O", "4e", 0.0462, 0.5253, 0.3829], ["O", "4e", 0.2455, 0.145, 0.737], ["O", "4e", 0.4527, 0.6505, 0.3716]], "relaxed_in": "r²SCAN+U (U = 2.5 eV on Fe)", "starting_structure": "a measured one from the Crystallography Open Database"}, "ground_state": {"method": "r²SCAN+U", "program": "dft", "energy_above_hull_meV_per_atom": 11, "magnetic_order": "antiferromagnetic"}, "notes_on_the_results": {"notes": ["They are fitted to E = −Σ J e·e over pairs of unit vectors, so a positive J favours parallel spins. There are 11 couplings, out to 7.5 Å, which take in those of longer bonds. Of the couplings, 2 are too small to tell from none, and taken as none. The fit misses the energies by 0.04 meV per spin, where those energies span 30 meV per spin.", "All of one atom's couplings add up to: Fe +24.8 meV. In such a sum each counts as positive where it favours this order. In the model, parallel spins lie 30 meV per spin above this order, with the structure held.", "Cooled in UppASD, the model ends in a spiral or canted state, 0.10 meV per spin below this order. That gain is 0.8% of the cooled state's energy. In that state the Fe–Fe pairs at 5.18 Å that are parallel in this order have a mean cosine of +0.33, and the Fe–Fe pairs at 5.22 Å that are opposed in this order have a mean cosine of −0.50.", "In a classical Monte Carlo (UppASD) the cooled state orders at 52 K, against 97 K in mean field. That state isn't the collinear order that was calculated, but is nearly level with it and has no net moment either, so its temperatures are taken for the crystal's.", "The remaining notes are on the crystal's structure and ground state.", "The crystal lies 11 meV per atom above another structure of this formula, one from the Materials Project in space group P-1."]}, "run_times": {"this_property": ["r²SCAN+U single point, 20 runs (spin-polarised): from 10 s (24 atoms, 36 k-points) to 20 s (48 atoms, 16 k-points) on 16 vCPUs (AMD EPYC), summing to 5.3 min.", "UppASD, classical Heisenberg Monte Carlo temperature scan with the model's ground state (8 spins and 60 couplings per cell, supercells of some thousands of spins): 68 s on 16 vCPUs (AMD EPYC).", "Together these used 1.7 vCPU-hours."]}}